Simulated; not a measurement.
{"step": "CH2C* → CH2* + C*", "face": "Rh(111)", "about": "Part of a network of reactions for the thermal atomic layer deposition of Rh on itself. The slab was cut from the crystal at rev-vdW-DF2's lattice (a = 3.811 Å), and is 6.6 Å thick, with its lowest 50% of atoms held. In rev-vdW-DF2's tests of this slab with Cl, CO and an adatom, a finer k-mesh than the energies' moved an energy of adsorption by up to 0.01 eV (0.6%), a wider cell (where the site was the same) by 0.04 eV (2.1%), and more held layers by 0.06 eV (3.0%), where the percentages are of those energies' mean size. The clean slab has no moment in rev-vdW-DF2, but r²SCAN+rVV10 has a magnetic state that is 3 meV an atom lower, which isn't used.", "method": "Plane-wave PAW DFT in our DFT code. rev-vdW-DF2 made the structures and vibrations, from starts that learned potentials proposed, and r²SCAN+rVV10, optB88-vdW and RPBE are single points on those structures. optB88-vdW is close kin to rev-vdW-DF2, so their agreement shows little, and RPBE has no dispersion, so it binds large fragments too weakly. A star marks what is adsorbed. Each fragment is alone in its cell on a clean face, where a film that grows is crowded and rough. Energies are electronic, with no zero-point energy unless they say so. The slab is Rh64, with its lowest 32 atoms held, in a cell of 1.01 nm² by 22.5 Å, with a dipole correction. Its k-mesh is 2×2 shifted for structures and 3×3 shifted for energies, which are extrapolated from a Gaussian smearing of 0.2 eV. Each energy had a search for lower electronic states. rev-vdW-DF2's also tested for a magnet, and the other methods have spin only where it found one. Wavenumbers are with the slab held still, so by the reduced mass the stretch of a bond to one of its atoms is too low, by up to about half where that atom is much the lighter. Reactants and products are each at their lowest found, and apart, from runs that aren't among those timed here. Atoms count as bonded within 1.22 times the sum of their covalent radii plus 0.1 Å, and hollows of different stacking aren't told apart.", "search": "The learned potential PET-MAD began 18 scans and 40 guesses with the bonds half made, and refined the lowest, which it also tried at 24 other places. Another learned potential climbed from 32 copies of the lowest tops. DFT tried 2 of the lowest paths, and a lower one may exist. Moves between sites and conformers are taken to be faster than the step. One calculator jumped between all these structures, which is the likely cause of any warning on its trajectory's energy.", "known_errors": ["Against 15 barriers of small molecules on Ru, Rh, Ir and NiAl, derived from measurements (three are those of functionals that match molecular beams, one of them RPBE), the mean absolute error was 0.41 eV (46% of the mean size) in rev-vdW-DF2, 0.50 (55%) in r²SCAN+rVV10, 0.35 (39%) in optB88-vdW and 0.16 (18%) in RPBE. On average rev-vdW-DF2 put the 7 from the gas 0.56 eV (77%) too low, the 5 splittings on the surface 0.29 eV (31%) too low and the 3 recombinations 0.28 eV (22%) too high. In rev-vdW-DF2, 29 differences between them of over 0.2 eV (0.87 on average) were 58% off, and 86% had the right sign. So rev-vdW-DF2 missed our pass mark (0.2 eV and 25%, with differences under 50% off and 85% right in sign). RPBE met it. Trends between faces are barely tested. No measured case had a halogen, a precursor or a large ligand, or was on Mo or a silicide.", "A random 162 steps were searched again on PET-MAD alone, about three times as hard and from another seed. In rev-vdW-DF2 its top was over 0.1 eV lower (about 14% of a typical barrier) in 24, and that much higher in 11. Only 10 of the lower ones were converged saddles that lead to the products, and those were at most 0.5 eV lower.", "As a test of the program alone, VASP made r²SCAN+rVV10 single points on the same structures for 1099 steps of smaller fragments without spin. Its barriers differed from our DFT code's by a mean 0.004 eV (0.6% of their mean size), and by at most 0.03."], "outcome": "The top is a saddle that was converged on DFT's forces, with a negative curvature along its mode. DFT relaxations from its two sides gave the structures before and after it. Those could stop at 0.05 eV/Å, so either may be a shelf and no true minimum.", "top_above_the_reactants_eV": {"rev-vdW-DF2": 1.56, "r²SCAN+rVV10": 1.56, "optB88-vdW": 1.63, "RPBE": 1.66, "range": "0.10 eV, 6% of their mean size (0.07 eV without RPBE)"}, "reaction_energy_eV": {"rev-vdW-DF2": 0.47, "r²SCAN+rVV10": 0.33, "optB88-vdW": 0.57, "RPBE": 0.62, "range": "0.29 eV, 58% of their mean size (0.24 eV without RPBE)", "signs": "agree"}, "rates": {"about": "By transition-state theory, at kT/h over the highest in free energy of the top and the two sides, with no tunnelling, diffusion or count of equivalent paths. Where two fragments meet, a constant is per site, and is to be multiplied by both coverages. The adsorbate's atoms vibrate harmonically on a rigid slab, with imaginary modes and those under 50 cm⁻¹ raised to that, which understates the entropy of what is loosely bound.", "°C": [200, 300, 400], "forward": {"rev-vdW-DF2_zero_point_change_to_the_top_eV": -0.09, "rev-vdW-DF2_prefactor_over_the_top_at_300_°C_per_s": "6.9e+12", "log10_rate_constant_per_s": {"rev-vdW-DF2": [-2.9, -0.1, 1.9], "r²SCAN+rVV10": [-2.9, -0.1, 1.9], "optB88-vdW": [-3.6, -0.7, 1.4], "RPBE": [-3.9, -1.0, 1.1], "range": [1.0, 0.9, 0.8], "range_without_RPBE": [0.7, 0.6, 0.5]}}, "backward": {"rev-vdW-DF2_zero_point_change_to_the_top_eV": 0.03, "rev-vdW-DF2_prefactor_over_the_top_at_300_°C_per_s": "8.2e+12", "log10_rate_constant_per_s": {"rev-vdW-DF2": [0.9, 3.0, 4.5], "r²SCAN+rVV10": [-0.6, 1.8, 3.5], "optB88-vdW": [1.3, 3.4, 4.8], "RPBE": [1.4, 3.5, 4.9], "range": [2.0, 1.7, 1.4], "range_without_RPBE": [1.9, 1.6, 1.3]}}}, "in_rev-vdW-DF2": {"apart": {"CH2C*": "C to 3 Rh; C to 1 Rh", "CH2*": "C to 3 Rh; H to 1 Rh", "C*": "C to 3 Rh"}, "along_the_path": {"before": {"eV_against_the_top_on_the_structures_mesh": -1.55, "parting_C1–C2_Å": 1.41, "bonded": "C to 3 Rh; C to 1 Rh"}, "top": {"eV_against_the_top_on_the_structures_mesh": 0.0, "parting_C1–C2_Å": 1.95, "bonded": "C to 3 Rh; C to 2 Rh"}, "after": {"eV_against_the_top_on_the_structures_mesh": -0.89, "parting_C1–C2_Å": 2.93, "bonded": "C to 3 Rh (×2); H to 1 Rh"}}, "at_the_top": {"bonds_to_the_slab_Å": {"C1–Rh(s)": [1.92, 1.92, 1.93], "C2–Rh(s)": [2.07, 2.19]}, "own_bonds_Å": {"C2–H3": 1.1, "C2–H4": 1.1}, "bader_charge_e": -0.47, "bader_charges_e": {"C1": -0.38, "C2": -0.25, "H3": 0.06, "H4": 0.09}, "work_function_eV": {"clean": 5.43, "with_it": 5.18}, "d_band_centre_of_the_bonded_atoms_when_clean_eV": -1.77, "largest_move_of_a_slab_atom_Å": 0.15, "wavenumbers_cm-1": "395i 224 353 475 505 516 537 698 855 1308 2916 3009", "structure_Å": "C1 0.00 0.00 1.08; C2 1.27 1.33 1.73; H3 0.89 2.19 2.32; H4 1.66 0.57 2.41; Rh(s) -1.47 -0.80 0.12; Rh(s) 1.33 -0.88 0.02; Rh(s) -0.11 1.63 0.06; Rh(s) 2.58 1.56 0.14"}}, "run_times": ["a search for a fragment's poses with the learned potential PET-MAD (68 atoms): 117 s on 16 vCPUs (AMD EPYC).", "a search for a step's saddles with the learned potential PET-MAD (68 atoms): 1,151 s on 16 vCPUs (AMD EPYC).", "rev-vdW-DF2 search for a saddle and its ends in our DFT code, with the learned potential PET-MAD choosing the steps (68 atoms): 452 s on 16 vCPUs (AMD EPYC).", "rev-vdW-DF2 relaxation of a slab in our DFT code (64 atoms): 27 s on 16 vCPUs (AMD EPYC).", "rev-vdW-DF2 single point on a slab in our DFT code, with a search for lower electronic states, 3 runs (64 to 68 atoms): 21 to 254 s each on 16 vCPUs (AMD EPYC).", "r²SCAN+rVV10 single point on a slab in our DFT code, with a search for lower electronic states, 2 runs (64 to 68 atoms): 103 to 120 s each on 16 vCPUs (AMD EPYC).", "optB88-vdW single point on a slab in our DFT code, with a search for lower electronic states, 2 runs (64 to 68 atoms): 43 s each on 16 vCPUs (AMD EPYC).", "RPBE single point on a slab in our DFT code, with a search for lower electronic states, 2 runs (64 to 68 atoms): 26 to 34 s each on 16 vCPUs (AMD EPYC).", "searches for saddles and their ends with a learned potential, and not DFT (68 atoms): 26 s on one shared H100.", "rev-vdW-DF2 force constants of an adsorbate by finite differences in our DFT code (68 atoms): 249 s on 16 vCPUs (AMD EPYC)."]}